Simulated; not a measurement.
{"formula": "Ca2YAgS4", "space_group": "P2/m", "property": "dielectric response", "method": {"name": "r²SCAN perturbation theory, at 0 K", "program": "dft", "known_error": "In our tests against measurements, in r²SCAN, electronic permittivities over 5, in transition metals' compounds, were typically 16% too high (12 crystals), and static ones under 20 in those compounds were 13% off (10, mostly measured at room temperature)."}, "notes": ["In our tests on crystals that have gaps under 1.5 eV and no Pb or Bi, the electronic permittivity was up to 40% off.", "The indices and the reflectance, at normal incidence, hold well below the gap and above the vibrations, and the polarisability is by Clausius and Mossotti's relation. A single permittivity is a mean over directions, and the single index and the reflectance follow from the mean electronic permittivity. The principal indices are listed lowest first, and the birefringence is their spread.", "Tensors have x along a and y in the plane of a and b, and a Born tensor is that of the atom at its site's listed position, with a row for each direction of the field. An element's sites are numbered in the structure's order.", "The listed frequencies are harmonic, at Γ and transverse, with each degenerate set given once. Stability away from Γ wasn't calculated.", "The remaining notes are on the crystal's structure and ground state.", "r²SCAN puts Cu's and Ag's filled d levels too high, so such a compound's gap is typically 0.6 to 1.1 eV too narrow, and can close."], "values": {"static_permittivity": 19.0, "electronic_permittivity": 5.59, "ionic_permittivity": 13.4, "refractive_index": 2.36, "principal_refractive_indices": [2.335, 2.369, 2.388], "birefringence": 0.054, "reflectance_below_the_gap": 0.164, "electronic_polarisability_Å3_per_formula_unit": 25.7, "static_permittivity_tensor": [[16.1, 0, -0.5], [0, 24.4, 0], [-0.5, 0, 16.5]], "electronic_permittivity_tensor": [[5.58, 0, -0.13], [0, 5.61, 0], [-0.13, 0, 5.57]], "born_charges_e": [{"site": "Ag", "mean": 1.3, "tensor": [[1.04, 0, 0.02], [0, 1.44, 0], [0.06, 0, 1.42]]}, {"site": "Ca1", "mean": 2.66, "tensor": [[2.85, 0, -0.02], [0, 2.34, 0], [-0.03, 0, 2.79]]}, {"site": "Ca2", "mean": 2.26, "tensor": [[2.56, 0, 0.27], [0, 2.31, 0], [0.21, 0, 1.92]]}, {"site": "Y", "mean": 3.82, "tensor": [[3.83, 0, -0.46], [0, 4.08, 0], [-0.5, 0, 3.56]]}, {"site": "S1", "mean": -2.51, "tensor": [[-2.27, 0, -0.32], [0, -2.86, 0], [-0.35, 0, -2.4]]}, {"site": "S2", "mean": -2.51, "tensor": [[-2.87, 0, 0.42], [0, -2.22, 0], [0.48, 0, -2.44]]}], "infrared_active_frequencies_cm-1": [21, 40, 46, 97, 116, 138, 151, 175, 211, 215, 225, 231, 247, 256, 284], "permittivity_that_each_adds": [3.17, 0.82, 0.37, 0.33, 0.76, 0.0, 1.36, 0.8, 1.46, 2.25, 1.31, 0.07, 0.28, 0.33, 0.11], "other_optical_frequencies_cm-1": [168, 176, 214, 218, 260, 296], "highest_polar_longitudinal_frequency_cm-1": 344}, "structure": {"cell": {"a": 6.87, "b": 4.003, "c": 6.863, "beta": 109.38}, "sites": [["Ag", "1a", 0, 0, 0], ["Ca", "1e", 0.5, 0.5, 0], ["Ca", "1g", 0.5, 0, 0.5], ["Y", "1f", 0, 0.5, 0.5], ["S", "2m", 0.2446, 0, 0.7402], ["S", "2n", 0.2463, 0.5, 0.2568]], "relaxed_in": "r²SCAN", "starting_structure": "a calculated one from the Alexandria database"}, "ground_state": {"method": "r²SCAN", "program": "dft", "energy_above_hull_meV_per_atom": 47, "magnetic_order": "none"}, "notes_on_the_results": {"notes": ["Of the 13.4 that the ions add to the mean permittivity, 3.17 comes from the vibration at 21 cm⁻¹ (kinetic energy 72% Ag and 12% Y), 2.25 from that at 215 cm⁻¹ (49% S and 47% Ca) and 1.46 from that at 211 cm⁻¹ (46% Ca, 32% S and 21% Y). The polar vibrations' mean frequency, weighted by what each adds and taken over inverse squares, is 40 cm⁻¹.", "The lowest optical vibration's kinetic energy is 72% Ag and 12% Y, and the highest one's 100% S.", "The structure's symmetry forbids piezoelectricity."]}, "run_times": {"this_property": ["r²SCAN DFPT Γ-point phonons, permittivity and Born charges with their ground state (8 atoms, 80 k-points, further k-points of its own for the field's response): 30 s on 16 vCPUs (Intel Xeon).", "r²SCAN DFPT Γ-point phonons with their ground state (8 atoms, 336 k-points): 53 s on 16 vCPUs (AMD EPYC).", "Together these used 22 vCPU-minutes."]}}